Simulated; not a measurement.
{"formula": "RhPtCu", "space_group": "P3m1", "property": "orbital make-up of the electronic states", "method": {"name": "r²SCAN, with Löwdin's projections of the states", "program": "our DFT code", "known_error": "In our tests on 61 crystals, our DFT code and VASP agreed within 0.05 eV on a centre and 1 point on a share nine times in ten, but another choice of orbitals often changes a share by 10 to 60% of itself, and typically moves a centre by 0.1 eV, or by 0.3 for an early metal's d and 0.7 for a metal's p."}, "notes": ["Our DFT code projects the states on free atoms' orbitals, made orthogonal by Löwdin's method, and our own script averages over energy, so counts and shares are approximate.", "A shell's centre is the mean energy of the middle 80% of its filled states, over all its element's atoms, and its marks are the means around their 10% and 90% points. Its count includes its share of the bonds, so a formally empty shell has one too.", "Energies are from the Fermi level, and states are counted down to −12 eV. A shell may have gaps between its marks, so its centre is a mean and needn't be a level. Weight in a distant band can pull a mark far out, and the centre too.", "Densities of states are of both spins, and are converged to about 5%, except beside narrow peaks and in dips. Those at the Fermi level are averaged over about 0.1 eV, so beside a steep edge they take in its tail.", "The rest of the states lies in shells that aren't named, such as most elements' outer s, or in no orbital, as between the atoms. Most metals' empty p shells aren't projected on, so their neighbours' counts and shares take in part of that weight.", "These states are calculated without spin–orbit coupling, which would split Pt 5d.", "The remaining notes are on the crystal's structure and ground state.", "The magnetic orders were compared without spin–orbit coupling, which is strong on Rh, and can change which is lowest."], "caution": "The crystal's structure or ground state is in some doubt; see the notes after the results.", "structure": {"cell": {"a": 2.701, "c": 13.037}, "sites": [["Rh", "1a", 0, 0, 0], ["Rh", "1b", "1/3", "2/3", 0.1645], ["Pt", "1c", "2/3", "1/3", 0.4914], ["Pt", "1c", "2/3", "1/3", 0.822], ["Cu", "1a", 0, 0, 0.326], ["Cu", "1a", 0, 0, 0.657]], "relaxed_in": "r²SCAN", "starting_structure": "a calculated one from the Alexandria database"}, "values": {"filled_shells": {"Rh 4d": {"electrons_per_atom": 8.2, "centre_eV": -2.97, "lower_mark_eV": -5.4, "upper_mark_eV": -0.6}, "Pt 5d": {"electrons_per_atom": 9.0, "centre_eV": -3.6, "lower_mark_eV": -6.1, "upper_mark_eV": -0.9}, "Cu 3d": {"electrons_per_atom": 9.8, "centre_eV": -2.39, "lower_mark_eV": -4.1, "upper_mark_eV": -1.1}}, "states_at_the_fermi_level_per_eV_per_atom": 0.92, "mean_states_per_eV_per_atom_in_ranges_from_the_fermi_level": {"−1.5 to 0 eV": 1.39, "−0.3 to 0 eV": 1.01, "0 to 0.3 eV": 0.94, "0 to 1.5 eV": 0.57}, "shares_at_the_fermi_level_percent": {"Rh 4d": 58, "Pt 5d": 25, "Cu 3d": 8, "the rest": 9}, "states_at_the_fermi_level_per_eV_per_atom_of_its_element": {"Rh 4d": 1.61, "Pt 5d": 0.68, "Cu 3d": 0.23}}, "ground_state": {"method": "r²SCAN", "program": "our DFT code", "energy_above_hull_meV_per_atom": 70, "magnetic_order": "ferromagnetic", "kind_of_order_is_decided_in_this_method": false}, "notes_on_the_results": {"notes": ["Within 1.5 eV of the Fermi level the density of states, per eV and atom and averaged over about 0.1 eV, is highest (2.11) at −1.30 eV. Within 1.5 eV of the Fermi level it is lowest (0.30) at the upper end of that range.", "The remaining notes are on the crystal's structure and ground state.", "The magnetic order is undecided, since the lowest states are too close to rank with confidence. DFT often gives a metal weak moments that the real one lacks, so this one's may not be real."]}, "run_times": {"this_property": ["Our DFT code, r²SCAN single point with density of states (6 atoms, 675 k-points, 3,920-point k-mesh for the density of states, spin-polarised): 41 s on 16 vCPUs (AMD EPYC)."]}}